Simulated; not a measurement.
{"formula": "Sn2P2Se6", "space_group": "P2_1/c", "property": "a U for most anions' p and metals' d shells, and the gap", "method": {"name": "ACBN0, starting from the crystal as relaxed in r²SCAN+rVV10", "program": "Octopus 16.4; Quantum ESPRESSO 7.5", "run_in": "PBEsol+U by ACBN0", "as_run": ["Octopus calculated a U, less its J, for each shell below, from its own orbitals and occupations by ACBN0, self-consistently in PBEsol, without spin or spin–orbit coupling and with no atom moved."], "by_quantity": ["band gap: PBEsol with ACBN0's U's"], "in_general": "ACBN0 gives most anions' p shells and most metals' filled or filling d shells a U, from their Hartree–Fock energy, self-consistently in PBEsol without spin–orbit coupling. Its orbitals aren't orthogonalised, which can change gaps by 1 eV. A magnet starts from its ground state's order, and its orbitals' states aren't searched. On 67 crystals, four magnetic, our tests missed measured gaps by 0.5 eV on average, and by up to 2.4. Octopus calculates the U's and the bands, and Quantum ESPRESSO checks the gap with the same U's. Our own scripts read the gaps from them."}, "notes": ["Octopus calculated a U, less its J, for each shell below, from its own orbitals and occupations by ACBN0, self-consistently in PBEsol, without spin or spin–orbit coupling and with no atom moved.", "The band edges were sought on the k-mesh, and at the ground state's own edges and nearest valleys."], "structure": {"cell": {"a": 6.852, "b": 7.673, "c": 11.909, "beta": 124.36}, "sites": [["Sn", "4e", 0.2482, 0.128, 0.2891], ["P", "4e", 0.1224, 0.6062, 0.0673], ["Se", "4e", 0.1048, 0.1881, 0.9412], ["Se", "4e", 0.2912, 0.6985, 0.9646], ["Se", "4e", 0.3783, 0.0065, 0.7669]], "relaxed_in": "r²SCAN+rVV10", "starting_structure": "a measured one from the Crystallography Open Database"}, "values": {"band_gap_by_ACBN0_in_eV": 1.48, "mean_U_of_the_most_electronegative_anion's_p_shell_by_ACBN0_in_eV": 3.2}, "notes_on_the_results": {"notes": ["Hubbard U: Sn 4d 17.18, P 3p 0.76, Se1 4p 3.16, Se2 4p 3.18 and Se3 4p 3.15 eV. No other shell gets one. A state counts towards a U by its share on that shell, so the U is smaller, often by half, where the shell's band mixes with another.", "Band gap: those U's give 1.48 eV (Quantum ESPRESSO, which checks it, gives 1.49 eV). It is indirect, and the least direct one is 1.62 eV. In plain PBEsol, on the same structure, the gap is 1.11 eV."]}, "run_times": {"this_calculation": ["Octopus, PBEsol ACBN0 self-consistent DFT+U ground state with a second run without U (20 atoms, 2×2×2 k-mesh, 40×46×58 real-space grid): 88 min on 16 vCPUs (AMD EPYC)."]}}